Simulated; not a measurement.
{"formula": "CdGa4As4Se", "space_group": "R3m", "property": "barrier to an ion's migration", "of": {"ion": "Cd", "charge": 2, "mechanism": "interstitial", "path": "the easiest"}, "method": {"name": "HSE06 in a supercell, on paths from nudged elastic bands in the learned potential PET-MAD", "program": "The DFT code, with UPET 0.3.1 and ASE 3.30 for the paths", "known_error": "In our tests on 21 barriers of charged defects in insulators, nearly all of them vacancies, HSE06 missed the measured one by 0.16 eV on average and was too low in 17, where r²SCAN missed by 0.13 eV."}, "notes": ["The barrier is the least energy, above the lowest form of one isolated interstitial, at which the hops that were found join into an endless path. The energy to make the interstitial, its binding to other defects, and zero-point motion are left out.", "The potential's own figures, the hops' lengths and the size corrections come from structures that the learned potential PET-MAD relaxed and DFT didn't. The potential was trained on r²SCAN, and has no notion of charge.", "Each energy has its own size correction, for the strain between the defect and its periodic copies, which the potential finds in a cell of 280 atoms.", "HSE06 samples the supercell's whole zone with a mesh of 4 k-points.", "The search follows a limited number of forms and hops, and can miss a lower path.", "Fixed settings of the search for hops, unless a run says otherwise: BFGS relaxes the defect's forms to 0.015 eV/Å or for 150 steps, whichever comes first. Each hop is first relaxed halfway along, in up to 5 of the roomiest ways past the atoms in between. Only hops that may bear on a barrier, and a few more, get a band, by one of those ways. Another way gets one only if its middle lies below that band's top, so a lower way can be missed. A band starts with 5 to 9 images between its ends, and has springs of 1 eV/Å² and the improved tangent. FIRE moves it to 0.3 eV/Å or for 25 steps, and then, with its top image climbing and looser limits for the others, to 0.04 eV/Å or for 80 steps. A band that passes a resting place is split there. A top image that hasn't settled is then moved on its own, by BFGS. A hop is given up if its ends relax to other places, if over 0.12 eV/Å is left on its top image, or if an atom jumps over 2.2 Å between images. In a larger cell BFGS relaxes each form and saddle to 0.01 eV/Å or for 110 steps, with a saddle kept from moving along its unstable mode, or along its band if none is found. It counts as lost there if its fastest atom's distance to one of its 4 nearest neighbours changes by over 0.3 Å. Any band still running 120 minutes into the search is stopped, and so is any relaxation at 180 minutes.", "Fixed settings of the denser bands in PET-MAD: up to 12 hops that still have no saddle, and may decide the easiest path or the barrier that was asked for, get such bands from two starts, and keep the lower. Those have 7 to 35 images between their ends, whatever number the run has set, and springs of 5 eV/Å². FIRE moves them whole for up to 250 steps, and only then do their top images climb, by BFGS. They are given up 220 minutes into the search, and in this potential the search's other two limits on time are 180 minutes longer than usual.", "Fixed settings of DFT's correction of a hop: it takes up to 10 quasi-Newton steps, which start from the potential's force constants and move no atom over 0.2 Å. They end once the next is predicted to change the energy by under 0.02 eV, or 0.06 after the last that is allowed, and that change is added. A saddle whose first forces reach 0.15 eV/Å (rms) is also tested by a step off it, if any step is left. HSE06 takes its own such steps after the semilocal functional's, from that one's geometry and force constants wherever it has settled the cell."], "caution": "Some of these results are doubtful; see the notes after them.", "structure": {"cell": {"a": 4.042, "c": 50.452}, "sites": [["Cd", "3a", 0, 0, 0], ["Ga", "3a", 0, 0, 0.1964], ["Ga", "3a", 0, 0, 0.4004], ["Ga", "3a", 0, 0, 0.5941], ["Ga", "3a", 0, 0, 0.7984], ["As", "3a", 0, 0, 0.0513], ["As", "3a", 0, 0, 0.2453], ["As", "3a", 0, 0, 0.4493], ["As", "3a", 0, 0, 0.8473], ["Se", "3a", 0, 0, 0.6422]], "relaxed_in": "r²SCAN", "starting_structure": "a calculated one from the Materials Project"}, "values": {"barrier_eV": 0.41, "path_crosses_the_crystal": "in the ab plane", "hops_calculated_in_DFT": [{"between": "form A and form B", "length_Å": 2.38, "saddle_above_the_lowest_form_eV": 0.41}], "energy_above_the_lowest_form_eV": {"form A": 0.0, "form B": 0.15}, "neighbours_of_the_moving_ion": {"at_the_limiting_saddle": "1 Se at 2.61 Å and 2 As at 2.62 Å", "nearest_other_atom_there": "Cd at 2.76 Å", "nearest_Se_there_had_they_not_moved": "2.60 Å"}, "size_correction_in_the_barrier_eV": 0.0, "by_the_learned_potential_alone": {"barrier_eV": 0.39, "energies_along_the_limiting_hop_without_size_correction_eV": [0.0, 0.1, 0.27, 0.39, 0.35, 0.26, 0.2], "limiting_hop_bows_by_Å": 0.0}}, "ground_state": {"method": "r²SCAN", "program": "dft", "energy_above_hull_meV_per_atom": 24, "magnetic_order": "none"}, "notes_on_the_results": {"notes": ["The supercell has 70 atoms and repeats every 10.7 Å, with the crystal's lattice held. The interstitial is made by adding Cd²⁺, against a uniform background charge, so no polaron goes with it. The lattice is r²SCAN's, and HSE06's own could give another barrier. The potential has no notion of charge, so its own energies may be those of another charge.", "As the potential relaxes it, without DFT, the interstitial can rest in several forms. Form A is at (0.67, 0.33, 0.03), with 3 As at 2.67 Å, 1 Se at 2.76 Å and 3 Cd at 2.93 Å. Form B, which is 0.24 eV higher, is at (0.33, 0.67, 0.02), with 1 Ga at 2.72 Å, 3 As at 2.88 Å, 3 Se at 3.14 Å and 3 Cd at 2.82 Å. Form C, which is 0.34 eV higher, is at (0.67, 0.33, 0.08), with 4 Ga at 2.70 Å and 6 As at 2.86 to 2.93 Å. Form D, which is 0.29 eV higher, is at (0.00, 0.00, 0.30), with 3 Se at 2.56 Å and 1 As at 2.70 Å.", "For comparison, r²SCAN by the DFT code puts the limiting saddle 0.36 eV above the same form of the interstitial, with the same correction for the cell's size, where HSE06 has 0.41.", "On the interstitial and the saddle as r²SCAN had relaxed them, HSE06 found forces of 0.03 and 0.03 eV/Å (rms), for which the change from relaxing, under 0.02 eV, was only estimated.", "Of 3 candidate hops, the potential has a finished band for each. With no correction for the cell's size, it has the limiting hop's top at 0.39 eV. The lowest hops that this calculation left to the potential are one from form A to form C, of 2.69 Å along c, with its top at 0.65 eV; one from form B to form D, of 2.72 Å along c, at 0.67 eV.", "In the supercell the potential has 0.39 eV for the saddle that limits its own easiest path, and on the same structures, with no atom moved, a second potential, PET-OMat, has 0.39 eV.", "The remaining notes are on the crystal's structure and ground state.", "At its size, the gap in r²SCAN is typically 20 to 40% too narrow, by our tests, and can be under half the real one."]}, "run_times": {"this_property": ["HSE06 single point (10 atoms, 49 k-points): 29 s on 16 vCPUs (Intel Xeon).", "HSE06 single point, 3 runs (71 atoms, 4 k-points, charged cell): 48 s to 2.7 min each on 32 vCPUs, summing to 5.1 min.", "r²SCAN single point, 6 runs: from 10 s (10 atoms, 49 k-points) to 41 s (71 atoms, 4 k-points, charged cell) on 4 vCPUs (AMD EPYC), summing to 3.3 min.", "r²SCAN single point, 2 runs (71 atoms, 4 k-points, charged cell): 19 to 21 s each on 16 vCPUs (AMD EPYC).", "The learned potential PET-MAD, relaxations and nudged elastic bands for an interstitial's hops, then single points of the smaller cell in PET-OMat (71 atoms, at least 3 paths, minima and saddles relaxed again with 281 atoms): 4.6 min on 16 vCPUs (AMD EPYC).", "The learned potential PET-MAD, finite-difference Hessian to precondition DFT's steps, 3 runs (71 atoms): 98 to 99 s each on 4 vCPUs (AMD EPYC), summing to 4.9 min.", "Together these used 4.8 vCPU-hours."]}}